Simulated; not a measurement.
{"formula": "AgTa2O6", "space_group": "P4/mmm", "property": "optical response and colour of a metal", "method": {"name": "r²SCAN", "program": "dft", "known_error": "In our tests on 21 metals, its reflectance near 633 nm missed the measured one by 4 percentage points in the median, but by 19 to 28 in copper, TiN and AuAl₂, and in an earlier test by 38 in VN."}, "notes": ["The spectrum is that of independent particles, without local fields or spin–orbit coupling. The free electrons' damping isn't calculated, but taken as 0.1 eV. The transitions between bands are smeared by 0.1 eV, and their lifetimes, which would smooth peaks and dips, are left out.", "A reflectance is a flat surface's at normal incidence, and the colour is that of its mirror reflection in daylight. They and ε are means over polarisations. The film is free-standing and has that mean ε, and the sunlight is AM1.5G. The sphere is far smaller than the wavelength, and a value for a range is a mean over photon energy. The dip is the lowest clear local minimum from 390 to 750 nm, and its place is only rough.", "These are the figures of the magnetic order that is given, and can change much with that order. The plasma energy and colour can be far off if the moments are false.", "The lowest plasmon is taken as the first energy at which ε₁ rises through zero with an ε₂ under 2, or under 5 if that zero is sharp. The strongest peak of energy loss can lie far higher.", "The remaining notes are on the crystal's structure and ground state.", "Without a U, r²SCAN can turn an insulating oxide or halide with moments into a metal.", "r²SCAN can give a metal moments that are too large, or that the real one lacks, and can choose the wrong order."], "values": {"unscreened_plasma_energy_of_free_electrons_eV": 1.52, "least_unscreened_plasma_energy_over_polarisations_eV": 0.75, "polarisation_of_plasmon_and_onset": "across c", "lowest_plasmon_eV": 0.96, "interband_onset_eV": null, "width_of_clear_window_above_plasmon_eV": 0.0, "reflectance_percent": {"450 nm": 13, "550 nm": 10, "633 nm": 12, "650 nm": 11}, "permittivity_at_633_nm": {"ε1": 3.6, "ε2": 1.5}, "dip_in_reflectance": {"wavelength_nm": 690, "reflectance_percent": 10}, "interband_ε2": {"0.5 eV": 5.1, "0.75 eV": 3.6, "1 eV": 1.5, "1.25 eV": 0.57, "1.5 eV": 2.7, "2 eV": 1.5, "3 eV": 0.14, "5 eV": 4.8}, "colour_CIELAB": {"L*": 39, "a*": 5, "b*": -7, "C*": 9}, "sunlight_absorbed_by_an_opaque_piece_percent": 83, "daylight_through_a_10_nm_film_percent": 89, "width_of_hyperbolic_range_eV": 0.0, "absorption_of_a_small_sphere_in_water_um2_per_um3": {"400 to 700 nm": 2.9, "700 to 1350 nm": 6.4}, "mean_interband_ε2_from_800_to_2500_nm": 2.3}, "structure": {"cell": {"a": 3.906, "c": 7.978}, "sites": [["Ag", "1a", 0, 0, 0], ["Ta", "2h", 0.5, 0.5, 0.2605], ["O", "1c", 0.5, 0.5, 0], ["O", "1d", 0.5, 0.5, 0.5], ["O", "4i", 0, 0.5, 0.2366]], "relaxed_in": "r²SCAN", "starting_structure": "a calculated one from the Open Quantum Materials Database"}, "ground_state": {"method": "r²SCAN", "program": "dft", "energy_above_hull_meV_per_atom": 124, "magnetic_order": "ferromagnetic"}, "notes_on_the_results": {"notes": ["The free electrons' plasma energy is 1.52 eV (1.8 across c and 0.7 along c). The plasmon is given for light polarised across c, where the crystal conducts best. With the transitions between bands, the lowest plasmon lies at 0.96 eV, where that polarisation's ε₁ rises through zero and ε₂, with the free electrons' part, is 1.8. By axis, the lowest plasmons are: 0.96 eV across c and none under 8 eV (a zero at 0.33 eV is too damped) along c.", "Up to 8 eV, the mean ε₂ of the transitions between bands has local peaks of 2.8 at 1.6 eV and 6.0 at 5.8 eV. For light polarised across c, the ε₂ of the transitions between bands is already over 1 at 0.3 eV, the lowest energy that is looked at, so no onset is given. But it falls under 1 higher up. Counting only energies below 5 eV, it stays there longest from 2.12 eV, and that stretch ends at 3.49 eV. It is over 1 at the plasmon, so no clear window, in which it would stay under 1, opens there.", "At 633 nm, depending on the polarisation, it reflects 10% across c and 15% along c, a contrast of 4 points by the unrounded values.", "Between 0.5 and 5 eV, a small sphere of it in water absorbs with its most prominent peak at 0.76 eV, where its cross-section for each volume is 23 μm² per μm³ and ε is −3.0 + 2.6i for the polarisation that absorbs most. The sphere's plasmon needs ε₁ near −3.5 and a small ε₂.", "From 0.34 eV to 0.86 eV, ε₁ is negative for one polarisation and positive for another. But to count as hyperbolic it has to be larger in size than ε₂ in both, and no such range is 0.05 eV wide. Within that stretch it comes nearest at 0.56 eV, where ε is −11 + 5.0i across c and 3.7 + 7.0i along c."]}, "run_times": {"this_property": ["r²SCAN single point with independent-particle optics (9 atoms, 784 k-points, 196-point k-mesh for the optics, 90 bands, k·p interpolation between the k-points, spin-polarised): 69 s on 4 vCPUs (Intel Xeon)."]}}